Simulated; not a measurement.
{"formula": "Cu6MnWSe8", "space_group": "P-4m2", "property": "electric field gradients and quadrupole couplings", "method": {"name": "r²SCAN", "program": "dft", "known_error": "In our tests on 74 crystals, none a known magnet or with a U, 83 quadrupole couplings lay typically 10% from the measured ones, but small ones can be far off, and in four salts with nearly degenerate d orbitals Fe's Mössbauer splittings were mostly 1.6 to 3 times too large."}, "notes": ["The gradients are for atoms at rest. Vzz is the tensor's principal value of largest size. A coupling is the size of eQVzz/h, for the isotope's tabulated quadrupole moment Q (Stone, IAEA, INDC(NDS)-0833, 2021). A site's number counts its element's sites in the structure's order.", "Spin–orbit coupling is left out, which can move the gradients at and beside W. In our tests it moved some heavy elements' by next to nothing, and Bi's in Bi₂Se₃ by over half.", "We haven't compared a gradient at W with measurement, so the known error doesn't cover it.", "The gradients are those of the magnetic state, whose order, uneven filling of the orbitals or slight distortion can give a site a gradient or an asymmetry that the structure's symmetry forbids. Where it makes a site's atoms differ, the largest is given. An NQR line leaves out the hyperfine field of that order, which would split it.", "The remaining notes are on the crystal's structure and ground state.", "Without a U, r²SCAN can turn an insulating sulfide or selenide with moments into a metal, as r²SCAN did GaV₄S₈ in our tests, though most such metals had no gap in HSE06 either.", "r²SCAN can give a metal moments that are too large, or that the real one lacks, and can choose the wrong order."], "caution": "Some of these results are doubtful; see the notes after them.", "values": {"sites": {"Cu1": {"Vzz_1e21_V_per_m2": -1.44, "asymmetry": 0.0, "Vzz_axis": "along c", "isotope": "63Cu", "quadrupole_coupling_size_MHz": 7.68, "highest_NQR_line_MHz": 3.84}, "Cu2": {"Vzz_1e21_V_per_m2": -1.61, "asymmetry": 0.0, "Vzz_axis": "along c", "isotope": "63Cu", "quadrupole_coupling_size_MHz": 8.55, "highest_NQR_line_MHz": 4.27}, "Cu3": {"Vzz_1e21_V_per_m2": 5.01, "asymmetry": 0.57, "Vzz_axis": "at 36° to its shortest bond (to Se)", "isotope": "63Cu", "quadrupole_coupling_size_MHz": 26.7, "highest_NQR_line_MHz": 14.0}, "Mn": {"Vzz_1e21_V_per_m2": -0.76, "asymmetry": 0.0, "isotope": "55Mn", "quadrupole_coupling_size_MHz": 6.04, "highest_NQR_line_MHz": 1.81}, "W": {"Vzz_1e21_V_per_m2": 3.44, "asymmetry": 0.0}, "Se1": {"Vzz_1e21_V_per_m2": -1.94, "asymmetry": 0.63}, "Se2": {"Vzz_1e21_V_per_m2": 3.85, "asymmetry": 0.62}}}, "structure": {"cell": {"a": 7.9, "c": 5.591}, "sites": [["Cu", "1a", 0, 0, 0], ["Cu", "1b", 0.5, 0.5, 0], ["Cu", "4i", 0.2507, 0.2507, 0.5], ["Mn", "1c", 0.5, 0.5, 0.5], ["W", "1d", 0, 0, 0.5], ["Se", "4j", 0.2479, 0, 0.2531], ["Se", "4k", 0.2493, 0.5, 0.2505]], "relaxed_in": "r²SCAN", "starting_structure": "a calculated one, made by putting other elements into a structure from the Materials Project or the Crystallography Open Database and relaxing it with the learned potential PET-OMat"}, "ground_state": {"method": "r²SCAN", "program": "dft", "energy_above_hull_meV_per_atom": 10, "magnetic_order": "ferromagnetic"}, "notes_on_the_results": {"notes": ["By Löwdin's projections, Cu1's d orbitals hold 9.72 electrons, and dxy + dx²−y² − (dxz + dyz)/2 − dz² is +0.03, with z along the axis of Vzz; Cu2's d orbitals hold 9.71 electrons, and dxy + dx²−y² − (dxz + dyz)/2 − dz² is 0.00, with z along the axis of Vzz; Cu3's d orbitals hold 9.72 electrons, and dxy + dx²−y² − (dxz + dyz)/2 − dz² is +0.04, with z along the axis of Vzz. These counts move charge from anions to cations, so they compare only between sites with like neighbours, and to about 0.03 electron. A positive imbalance makes Vzz more positive, but uneven p orbitals, which aren't counted, often outweigh it.", "At Mn, W, Se1 and Se2, a coarser mesh of k-points may change the gradient by up to a quarter, or by 0.04 × 10²¹ V/m² where it is small.", "The remaining notes are on the crystal's structure and ground state.", "The Mn ions lie on a symmetry axis and, by a rough count from the net moment, may have their d level partly filled. Uniform strains that split it led to no clearly lower state, but no run started from a Jahn–Teller distortion that alternates from ion to ion. So r²SCAN could have missed a gap that needs such a distortion, or an order of the orbitals or charges."]}, "run_times": {"this_property": ["r²SCAN single point with electric field gradients, 2 runs (16 atoms, spin-polarised): 1.8 min (250 k-points) and 2.0 min (512 k-points) on 16 vCPUs (AMD EPYC).", "r²SCAN single point (16 atoms, 576 k-points, spin-polarised): 3.1 min on 16 vCPUs (AMD EPYC).", "Together these used 1.8 vCPU-hours."]}}